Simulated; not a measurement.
{"title": "First ligand exchange, on amorphous SiO₂ with 4.1 OH per nm²: HfCl₄ binds at O–H and loses Cl as HCl", "sort": "first ligand exchange", "process": "Steps of this sort occur in a precursor's half-cycle of atomic layer deposition. These molecules and this surface are one of many combinations that were calculated for comparison, and need not be a working process.", "equation": "O–H* + HfCl₄ → O–HfCl₃* + HCl", "notation": "A star marks what is bound to the surface.", "surface": "amorphous SiO₂ with 4.1 OH per nm²", "molecules": ["HfCl₄, hafnium tetrachloride", "HCl, hydrogen chloride"], "series": [{"series": "on several surfaces: HfCl₄ binds at X–H and loses Cl as HCl", "what_changes": "the surface", "here": "amorphous SiO₂ with 4.1 OH per nm²"}, {"series": "on amorphous SiO₂ with 4.1 OH per nm²: MCl₄ binds at O–H and loses Cl as HCl", "what_changes": "the central atom M", "here": "Hf"}, {"series": "on amorphous SiO₂ with 4.1 OH per nm²: HfL₄ binds at O–H and loses L as HL", "what_changes": "the ligand L", "here": "Cl"}, {"series": "on amorphous SiO₂ with 4.1 OH per nm²: HfCl₄ loses one Cl after another, the first as it arrives from the gas", "what_changes": "the number of ligands already lost", "here": 0}], "method": {"slab": "The slab was cut from a glass that the learned potential PET-MAD-S 1.6 quenched from the melt, and that r²SCAN+rVV10 relaxed to zero stress. Its lower part is held, and the cut bonds there are capped with H or OH. That potential chose which silanols to condense, and annealed the top, and r²SCAN+rVV10 then chose among several forms. This is one patch of 1.5 nm² of one glass, whose sites differ from each other and from other patches'. It has strained small rings, and hollows about 5 Å deep. For this record DFT relaxed all but the 34 held atoms of the slab's 101 (Si₂₉H₁₂O₆₀), in a periodic cell of 12.05 by 12.04 Å at 91° (1.45 nm²) that is 27.5 Å high.", "dft": "Plane-wave PAW DFT in our DFT code, with a cutoff of 540 eV (around which the plane waves fade out), the Γ point alone, Gaussian smearing of 0.01 eV and a dipole correction. Each gas is one molecule in a box, at the same cutoff. Structures were converged on r²SCAN+rVV10's own forces, to 0.03 eV/Å unless a doubt says otherwise, by our optimiser, in which a learned potential only chooses the next point. Each energy is then a single point with a search for lower electronic states, magnetic ones included. The values in HSE06-D3(BJ), rev-vdW-DF2, RPBE and ωB97M-V are such single points on r²SCAN+rVV10's structures, and not those methods' own minima or saddles. RPBE has no dispersion term, so can put a state that dispersion binds, as it does a large adsorbed molecule, far too high.", "search": "Paths were searched with the potential PET-MAD (PET-MAD-S 1.6, learned from r²SCAN without spin), with D3(BJ) added. From 24 choices of reacting atoms it relaxed 216 poses with the bonds half made, tried to climb from 32 of them to saddles, and drove the bonds from 20 other starts, and found 41 paths, repeats included. The choices were of these sorts: at an OH bonded to one Si, with that group's own hydrogen; at an OH bonded to one Si, with the proton of a neighbour, an OH bonded to one Si; at an OH bonded to one Si, with that group's own hydrogen, from a start that also touches an OH bonded to one Si. A second learned potential made 186 further searches for saddles and relaxed 200 poses of the adsorbed gas. 10 of the lowest paths were then tried in DFT. The record gives one that runs downhill from the gas if there is one, and otherwise the lowest, preferring those without side reactions. Each saddle has a negative curvature in DFT, and was followed down on both sides. A lower path, or another reaction altogether, may exist. Any barrier between the gas and the path's start wasn't searched for in DFT.", "zero_point_terms": "They are harmonic, from the vibrations of 11 atoms at and around the reacting bonds, with all the others held. Each is for r²SCAN+rVV10's own states, and needn't suit a method whose value is between others.", "warnings": "The optimiser's points go through the program's interface for dynamics, which can warn of a trajectory's energy whenever the search jumps to an unrelated structure. A real change of electronic state at a given structure shows against its single point, and is then listed as a doubt."}, "known_errors": ["This sort of step missed our check against measurements. Against 4 measured apparent activation energies, of silanes with silica's OH and of water with Al–CH₃, with zero-point terms added, r²SCAN+rVV10 was off by 0.27 eV on average (31% of their mean size), and too low in 2. On the same structures the error was 0.26 eV (30%) in HSE06-D3(BJ), 0.28 eV (33%) in rev-vdW-DF2, 0.48 eV (56%) in RPBE. Of 5 differences over 0.3 eV between those cases, r²SCAN+rVV10 had the right sign in 3, and was off by 0.45 eV (55%) on average. One reference was measured in supercritical CO₂, and one is our slope through two measured rates. No barrier of a metal precursor, or on a nitride, was checked. As a rough test of energies, one molecule's ligand exchanges in r²SCAN+rVV10 released this share of a whole cycle's measured heat, which includes the film's condensation: 72% for Al₂O₃.", "In 97 random steps of this kind, searched with one potential, a second search with twice the tries found a path more than 0.1 eV lower, or one with no barrier, in 16, where barriers averaged 0.9 eV. Three slower ones hadn't ended, and neither search can find a mechanism that wasn't among its routes.", "On our structures, mostly of non-metals, VASP's single points repeated 133 of r²SCAN+rVV10's barriers to 0.008 eV on average (1% of their mean size), and 159 reaction energies to 0.012 eV (1%). A finer k-mesh moved such values by under 0.01 eV on average (under 1%), and by 0.17 eV at most.", "Energies are electronic ones, extrapolated to no smearing, with no zero-point, thermal or entropy terms and no spin–orbit coupling. They hold for this slab and coverage, and the slab's size wasn't varied for this case."], "reacting_bonds": {"site_and_mechanism": "at an OH bonded to one Si, with the proton of a neighbour, an OH bonded to one Si", "bonds_to_form": ["H99–Cl104", "Hf102–O96"], "bonds_to_break": ["O98–H99"], "pairs_that_the_search_drew_together": ["H97–O98"], "bonds_free_to_break_or_stay": ["Hf102–Cl104", "O96–H97"]}, "outcome": "One saddle was found on the path. The path's largest rise is from the adsorbed complex to the products apart.", "values": [{"quantity": "barrier", "definition": "The energy of the saddle less that of the adsorbed complex. The path itself starts 0.15 eV above the latter, and no barrier between those two was calculated.", "eV": {"r²SCAN+rVV10": 0.58, "HSE06-D3(BJ)": 0.74, "rev-vdW-DF2": 0.58, "RPBE": 0.56, "ωB97M-V": 0.71}, "agreement": "The slab's 4 methods with dispersion span 0.16 eV, or 28% of r²SCAN+rVV10's value.", "zero_point_term_to_add_eV": {"r²SCAN+rVV10": -0.1}}, {"quantity": "saddle's energy from the gas", "definition": "The energy of the saddle less that of the reactants apart. It's negative where the saddle lies below the gas's level.", "eV": {"r²SCAN+rVV10": -0.67, "HSE06-D3(BJ)": -0.61, "rev-vdW-DF2": -0.44, "RPBE": 0.63, "ωB97M-V": -0.61}, "agreement": "The slab's 4 methods with dispersion agree on the sign, and span 0.23 eV, or 34% of r²SCAN+rVV10's value. RPBE, without dispersion, has the opposite sign to r²SCAN+rVV10.", "zero_point_term_to_add_eV": {"r²SCAN+rVV10": -0.09}}, {"quantity": "reverse barrier", "definition": "The energy of the saddle less that of the path's end.", "eV": {"r²SCAN+rVV10": 0.28, "HSE06-D3(BJ)": 0.3, "rev-vdW-DF2": 0.26, "RPBE": 0.32, "ωB97M-V": 0.42}, "agreement": "The slab's 4 methods with dispersion span 0.16 eV, or 57% of r²SCAN+rVV10's value.", "zero_point_term_to_add_eV": {"r²SCAN+rVV10": -0.05}}, {"quantity": "largest rise", "definition": "Each method's own largest rise from one state to a later one, between the reactants and the products, among the states that it calculated. In r²SCAN+rVV10 it's from the adsorbed complex to the products apart.", "eV": {"r²SCAN+rVV10": 0.68, "HSE06-D3(BJ)": 0.76, "rev-vdW-DF2": 0.61, "RPBE": 0.63, "ωB97M-V": 0.71}, "agreement": "The slab's 4 methods with dispersion span 0.15 eV, or 22% of r²SCAN+rVV10's value.", "zero_point_term_to_add_eV": {"r²SCAN+rVV10": -0.11}}, {"quantity": "adsorption energy", "definition": "The energy of the adsorbed complex less that of the reactants apart. It's negative where the gas binds, before it reacts. Only places near the reacting sites were searched.", "eV": {"r²SCAN+rVV10": -1.25, "HSE06-D3(BJ)": -1.34, "rev-vdW-DF2": -1.02, "RPBE": 0.07, "ωB97M-V": -1.32}, "agreement": "The slab's 4 methods with dispersion agree on the sign, and span 0.32 eV, or 26% of r²SCAN+rVV10's value. RPBE, without dispersion, has the opposite sign to r²SCAN+rVV10.", "zero_point_term_to_add_eV": {"r²SCAN+rVV10": 0.02}}, {"quantity": "reaction energy", "definition": "The energy of the products apart less that of the reactants apart. It's negative where the step releases energy. The surface after was relaxed from this path's end, and may not be in its lowest form.", "eV": {"r²SCAN+rVV10": -0.57, "HSE06-D3(BJ)": -0.58, "rev-vdW-DF2": -0.41, "RPBE": 0.23, "ωB97M-V": -0.64}, "agreement": "The slab's 4 methods with dispersion agree on the sign, and span 0.23 eV, or 40% of r²SCAN+rVV10's value. RPBE, without dispersion, has the opposite sign to r²SCAN+rVV10.", "zero_point_term_to_add_eV": {"r²SCAN+rVV10": -0.09}}, {"quantity": "reaction energy before anything leaves", "definition": "The energy of the path's end less that of the reactants apart.", "eV": {"r²SCAN+rVV10": -0.95, "HSE06-D3(BJ)": -0.91, "rev-vdW-DF2": -0.7, "RPBE": 0.31, "ωB97M-V": -1.03}, "agreement": "The slab's 4 methods with dispersion agree on the sign, and span 0.33 eV, or 35% of r²SCAN+rVV10's value. RPBE, without dispersion, has the opposite sign to r²SCAN+rVV10.", "zero_point_term_to_add_eV": {"r²SCAN+rVV10": -0.04}}, {"quantity": "desorption energy of what leaves", "definition": "The energy of the products apart less that of the path's end. It includes the surface's relaxation afterwards, and no barrier to it was searched for.", "eV": {"r²SCAN+rVV10": 0.38, "HSE06-D3(BJ)": 0.33, "rev-vdW-DF2": 0.29, "RPBE": -0.08, "ωB97M-V": 0.39}, "agreement": "The slab's 4 methods with dispersion agree on the sign, and span 0.10 eV, or 26% of r²SCAN+rVV10's value. RPBE, without dispersion, has the opposite sign to r²SCAN+rVV10.", "zero_point_term_to_add_eV": {"r²SCAN+rVV10": -0.05}}], "rate_constants": {"about": "log₁₀ of rates in s⁻¹ over one saddle at one site, by harmonic transition-state theory. Each takes its method's energies, and r²SCAN+rVV10's quantum vibrations of the atoms that the zero-point terms cover, with those under 50 cm⁻¹ raised to that. The spread is that of the methods with dispersion. It isn't the whole error, since tunnelling, other paths, anharmonic motion and the other atoms' entropy are left out. None is given where a barrier is too low for the theory, or from a molecule that the method binds by under 3kT. They haven't been checked against measurements, and aren't rates of growth or etching.", "tables": [{"of": "From the gas over the saddle. It's for a free site and an ideal gas at 1 Torr, and holds while adsorbed molecules mostly desorb again. None is given where they would mostly fill the site. The products lie above this saddle, so the whole step can be far slower.", "rates": [{"celsius": 300, "log10_per_second": {"r²SCAN+rVV10": null, "HSE06-D3(BJ)": null, "rev-vdW-DF2": 4.3, "RPBE": -5.2, "ωB97M-V": null}}, {"celsius": 400, "log10_per_second": {"r²SCAN+rVV10": null, "HSE06-D3(BJ)": null, "rev-vdW-DF2": 3.7, "RPBE": -4.4, "ωB97M-V": null}}]}, {"of": "From the adsorbed complex over the saddle. The molecule can desorb instead, so this doesn't rank gases by how readily they react. The products lie above this saddle, so the whole step can be far slower.", "rates": [{"celsius": 100, "log10_per_second": {"r²SCAN+rVV10": 6.1, "HSE06-D3(BJ)": 3.9, "rev-vdW-DF2": 6.0, "RPBE": null, "ωB97M-V": 4.3}, "spread_in_decades": 2.2}, {"celsius": 200, "log10_per_second": {"r²SCAN+rVV10": 7.4, "HSE06-D3(BJ)": 5.7, "rev-vdW-DF2": 7.4, "RPBE": null, "ωB97M-V": 6.0}, "spread_in_decades": 1.7}, {"celsius": 300, "log10_per_second": {"r²SCAN+rVV10": 8.3, "HSE06-D3(BJ)": 6.9, "rev-vdW-DF2": 8.3, "RPBE": null, "ωB97M-V": 7.2}, "spread_in_decades": 1.4}, {"celsius": 400, "log10_per_second": {"r²SCAN+rVV10": 8.9, "HSE06-D3(BJ)": 7.8, "rev-vdW-DF2": 8.9, "RPBE": null, "ωB97M-V": 8.0}, "spread_in_decades": 1.1}]}, {"of": "Backwards from the path's end over the saddle. The molecule can desorb instead, so this doesn't rank gases by how readily they react.", "rates": [{"celsius": 100, "log10_per_second": {"r²SCAN+rVV10": 8.9, "HSE06-D3(BJ)": 8.6, "rev-vdW-DF2": 9.1, "RPBE": null, "ωB97M-V": 7.0}, "spread_in_decades": 2.1}, {"celsius": 200, "log10_per_second": {"r²SCAN+rVV10": 9.5, "HSE06-D3(BJ)": 9.3, "rev-vdW-DF2": 9.7, "RPBE": null, "ωB97M-V": 8.0}, "spread_in_decades": 1.7}, {"celsius": 300, "log10_per_second": {"r²SCAN+rVV10": 9.9, "HSE06-D3(BJ)": 9.7, "rev-vdW-DF2": 10.1, "RPBE": null, "ωB97M-V": 8.7}, "spread_in_decades": 1.4}, {"celsius": 400, "log10_per_second": {"r²SCAN+rVV10": 10.2, "HSE06-D3(BJ)": 10.0, "rev-vdW-DF2": 10.3, "RPBE": null, "ωB97M-V": 9.2}, "spread_in_decades": 1.1}]}]}, "notes": ["The search met a form of the surface 0.02 eV below the one that it began from, and energies count from the lower. A state that doesn't share that form may be too high by about as much.", "A separate search over sites and conformers found no product of this equation alone that lies more than 0.05 eV below this path's."], "states": {"about": "All of these are r²SCAN+rVV10's, unless a key names another method. An atom's number is its place in the cell, and a bonded neighbour is any atom within about 1.3 times the sum of the covalent radii, which at a saddle can be a mere contact. Energies count from the surface before the step, with any arriving gas far away. An imaginary wavenumber is from DFT's curvature along a direction that the optimiser's model gave, so its size is a lower limit. Stiff vibrations are the harmonic ones above 1300 cm⁻¹, of the atoms around the reacting bonds alone. A slab's gap and edges are those of the whole thin slab at its k-points, surface states and underside included, so they aren't the material's own. Where a molecule has no bound empty level, its LUMO is a state of its box. The dipole is the whole cell's, and is positive where its positive end is on top.", "in_order": [{"state": "the surface before the step", "is": "a minimum", "lengths_Å": {"O98–H99": 0.96, "H97–O98": 1.71, "O96–H97": 0.97}, "stiff_vibrations_per_cm": [3551, 3880], "bonded_neighbours_Å": {"O96": "H97 0.97, Si72 1.61", "H97": "O96 0.97", "O98": "H99 0.96, Si74 1.63", "H99": "O98 0.96"}, "bader_charges_e": {"O96": -1.5, "H97": 0.66, "O98": -1.43, "H99": 0.63}, "gap_eV": {"r²SCAN+rVV10": 6.2, "HSE06-D3(BJ)": 7.32}, "band_edges_from_the_vacuum_eV": {"r²SCAN+rVV10": {"highest_filled": -7.93, "lowest_empty": -1.73}, "HSE06-D3(BJ)": {"highest_filled": -8.87, "lowest_empty": -1.54}}, "dipole_e_Å": -0.34}, {"state": "the arriving gas", "is": "a molecule of HfCl₄", "lengths_Å": {"Hf102–Cl104": 2.3}, "bonded_neighbours_Å": {"Hf102": "Cl104 2.30, Cl103 2.30, Cl105 2.30, Cl106 2.30", "Cl104": "Hf102 2.30"}, "bader_charges_e": {"Hf102": 2.39, "Cl104": -0.6}, "homo_lumo_gap_eV": {"r²SCAN+rVV10": 5.88, "HSE06-D3(BJ)": 6.82}}, {"state": "the adsorbed complex", "is": "a minimum off the path, the lowest that was found with the gas whole, which may lie at another site", "energy_eV": -1.25, "lengths_Å": {"Hf102–Cl104": 2.38, "Hf102–O94": 2.28, "Hf102–O96": 2.33}, "stiff_vibrations_per_cm": [3113, 3549], "bonded_neighbours_Å": {"O94": "H95 0.99, Si72 1.65, Hf102 2.28", "O96": "H97 0.99, Si72 1.62, Hf102 2.33", "Hf102": "O94 2.28, O96 2.33, Cl103 2.33, Cl104 2.38, Cl106 2.38, Cl105 2.42", "Cl104": "Hf102 2.38"}, "bader_charges_e": {"O94": -1.5, "O96": -1.51, "Hf102": 2.52, "Cl104": -0.65, "sum over the atoms from the gas": -0.09}, "gap_eV": {"r²SCAN+rVV10": 5.04, "HSE06-D3(BJ)": 5.92}, "dipole_e_Å": -0.98, "other_bonds_since_the_reactants": "O94–Hf102 formed"}, {"state": "the path's start", "is": "a minimum", "energy_eV": -1.09, "lengths_Å": {"H99–Cl104": 2.34, "Hf102–O96": 2.31, "O98–H99": 0.98, "H97–O98": 2.38, "Hf102–Cl104": 2.4, "O96–H97": 0.98}, "other_bonds_since_the_reactants": "O98–Hf102 formed"}, {"state": "the saddle", "is": "a saddle", "energy_eV": -0.67, "lengths_Å": {"H99–Cl104": 1.44, "Hf102–O96": 2.3, "O98–H99": 1.39, "H97–O98": 2.31, "Hf102–Cl104": 2.69, "O96–H97": 0.98}, "angles_deg": {"O98–H99–Cl104": 148, "Hf102–Cl104–H99": 61, "Cl104–Hf102–O96": 78, "H97–O96–Hf102": 112}, "imaginary_wavenumber_per_cm": 393, "stiff_vibrations_per_cm": [1497, 3507], "bonded_neighbours_Å": {"O96": "H97 0.98, Si72 1.66, Hf102 2.30", "H97": "O96 0.98", "O98": "Si74 1.61, Hf102 2.09", "H99": "Cl104 1.44", "Hf102": "O98 2.09, O96 2.30, Cl105 2.31, Cl106 2.34, Cl103 2.37, Cl104 2.69", "Cl104": "H99 1.44, Hf102 2.69"}, "bader_charges_e": {"O96": -1.46, "H97": 0.64, "O98": -1.49, "H99": 0.48, "Hf102": 2.55, "Cl104": -0.51}, "gap_eV": {"r²SCAN+rVV10": 5.31, "HSE06-D3(BJ)": 6.3}, "dipole_e_Å": -1.04, "other_bonds_since_the_reactants": "O98–Hf102 formed"}, {"state": "the path's end", "is": "a minimum", "energy_eV": -0.95, "lengths_Å": {"H99–Cl104": 1.29, "Hf102–O96": 2.26, "O98–H99": 3.55, "H97–O98": 2.28, "Hf102–Cl104": 2.91, "O96–H97": 0.98}, "stiff_vibrations_per_cm": [2874, 3465], "bonded_neighbours_Å": {"O96": "H97 0.98, Si72 1.66, Hf102 2.26", "H97": "O96 0.98", "O98": "Si74 1.59, Hf102 1.96", "H99": "Cl104 1.29", "Hf102": "O98 1.96, O96 2.26, Cl105 2.34, Cl103 2.37, Cl106 2.39, Cl104 2.91", "Cl104": "H99 1.29, Hf102 2.91"}, "bader_charges_e": {"O96": -1.46, "H97": 0.65, "O98": -1.5, "H99": 0.34, "Hf102": 2.56, "Cl104": -0.3}, "gap_eV": {"r²SCAN+rVV10": 5.41, "HSE06-D3(BJ)": 6.4}, "dipole_e_Å": -0.87, "other_bonds_since_the_reactants": "O98–Hf102 formed"}, {"state": "the surface after the step", "is": "a minimum", "lengths_Å": {"Hf102–O96": 2.21, "H97–O98": 2.23, "O96–H97": 0.98}, "stiff_vibrations_per_cm": [3494], "bonded_neighbours_Å": {"O96": "H97 0.98, Si72 1.67, Hf102 2.21", "H97": "O96 0.98", "O98": "Si74 1.59, Hf102 1.96", "Hf102": "O98 1.96, O96 2.21, Cl105 2.30, Cl103 2.35, Cl106 2.40"}, "bader_charges_e": {"O96": -1.45, "H97": 0.65, "O98": -1.5, "Hf102": 2.55}, "gap_eV": {"r²SCAN+rVV10": 5.75, "HSE06-D3(BJ)": 6.72}, "band_edges_from_the_vacuum_eV": {"r²SCAN+rVV10": {"highest_filled": -8.39, "lowest_empty": -2.64}, "HSE06-D3(BJ)": {"highest_filled": -9.02, "lowest_empty": -2.3}}, "dipole_e_Å": -0.95, "other_bonds_since_the_reactants": "O98–Hf102 formed"}, {"state": "the leaving gas", "is": "a molecule of HCl", "lengths_Å": {"H99–Cl104": 1.28}, "stiff_vibrations_per_cm": [2970], "bonded_neighbours_Å": {"H99": "Cl104 1.28", "Cl104": "H99 1.28"}, "bader_charges_e": {"H99": 0.29, "Cl104": -0.29}, "homo_lumo_gap_eV": {"r²SCAN+rVV10": 7.77, "HSE06-D3(BJ)": 8.29}}]}, "structures": {"about": "Positions in Å of the reacting groups and the atoms that hold them, with the vacuum along +z. The slab is periodic in its plane, so two bonded atoms may be printed a cell apart. The minima and saddles are r²SCAN+rVV10's.", "the path's start": "Si72 8.19 6.41 14.70; Si74 7.41 1.70 14.86; O96 8.00 4.92 15.41; H97 7.65 4.29 14.75; O98 7.10 2.53 16.26; H99 6.14 2.65 16.40; Hf102 7.77 4.27 17.61; Cl103 9.92 3.15 17.25; Cl104 5.45 4.72 17.25; Cl105 7.45 3.23 19.66; Cl106 8.64 6.35 18.15", "the saddle": "Si72 8.20 6.43 14.70; Si74 7.40 1.74 14.89; O96 8.08 4.92 15.40; H97 7.77 4.28 14.73; O98 7.17 2.62 16.22; H99 5.99 3.34 16.35; Hf102 7.89 4.09 17.53; Cl103 10.07 3.15 17.56; Cl104 5.32 4.50 16.86; Cl105 7.15 3.23 19.55; Cl106 8.46 6.29 18.10", "the path's end": "Si72 8.21 6.44 14.68; Si74 7.43 1.74 14.90; O96 8.07 4.93 15.37; H97 7.74 4.29 14.71; O98 7.38 2.62 16.22; H99 4.94 4.55 17.92; Hf102 8.03 4.03 17.44; Cl103 10.13 3.00 17.79; Cl104 5.45 5.31 17.02; Cl105 6.90 3.41 19.40; Cl106 8.86 6.21 17.96"}, "run_times": ["search for the step's paths with the learned potential PET-MAD and D3(BJ) (106 atoms): 5,036 s on 16 vCPUs (AMD EPYC).", "first guesses at the step's saddles with the learned potential PET-MAD and D3(BJ) (106 atoms): 369 s on 16 vCPUs (AMD EPYC).", "searches for saddles and their ends with a learned potential, and not DFT, 3 runs (106 atoms): 39 to 318 s each on one shared H100.", "turning groups about their bonds, with no energies: 2 s on 4 vCPUs (AMD EPYC).", "relaxations with a learned potential, and not DFT, 2 runs (104 to 106 atoms): 41 to 56 s each on one shared H100.", "checks of the proposed structures with the learned potential PET-MAD and D3(BJ), 2 runs (106 atoms): 31 to 650 s each on 8 vCPUs (AMD EPYC).", "r²SCAN+rVV10 relaxation in our DFT code, with the learned potential PET-MAD choosing the steps, 11 runs (101 to 106 atoms): 30 to 129 s each on 16 vCPUs (AMD EPYC, Intel Xeon).", "r²SCAN+rVV10 single point in our DFT code, with a search for lower electronic states, 14 runs (101 to 106 atoms): 40 to 136 s each on 16 vCPUs (AMD EPYC, Intel Xeon).", "r²SCAN+rVV10 relaxation of a molecule in our DFT code, with the learned potential PET-MAD choosing the steps, 2 runs (2 to 5 atoms): 17 s each on 8 vCPUs (AMD EPYC).", "r²SCAN+rVV10 single point of a molecule in our DFT code, with a search for lower electronic states, 2 runs (2 to 5 atoms): 21 to 31 s each on 8 vCPUs (AMD EPYC).", "r²SCAN+rVV10 search for saddles and their ends in our DFT code, with the learned potential PET-MAD choosing the steps (106 atoms): 1,609 s on 16 vCPUs (Intel Xeon).", "search for the lowest product with the learned potential PET-MAD and D3(BJ) (106 atoms): 670 s on 16 vCPUs (AMD EPYC).", "rev-vdW-DF2 single point of a molecule in our DFT code, with a search for lower electronic states, 2 runs (2 to 5 atoms): 16 to 22 s each on 8 vCPUs (AMD EPYC).", "RPBE single point of a molecule in our DFT code, with a search for lower electronic states, 2 runs (2 to 5 atoms): 8 to 12 s each on 8 vCPUs (AMD EPYC).", "HSE06-D3(BJ) single point of a molecule in our DFT code, with a search for lower electronic states, 2 runs (2 to 5 atoms): 16 to 24 s each on 8 vCPUs (AMD EPYC).", "ωB97M-V single point of a molecule in our DFT code, with a search for lower electronic states, 2 runs (2 to 5 atoms): 36 to 49 s each on 8 vCPUs (AMD EPYC).", "rev-vdW-DF2 single point in our DFT code, with a search for lower electronic states (101 atoms): 41 s on 16 vCPUs (AMD EPYC).", "RPBE single point in our DFT code, with a search for lower electronic states (101 atoms): 31 s on 16 vCPUs (AMD EPYC).", "HSE06-D3(BJ) single point in our DFT code, with a search for lower electronic states (101 atoms): 17 s on one H100.", "ωB97M-V single point in our DFT code, with a search for lower electronic states (101 atoms): 26 s on one H100.", "rev-vdW-DF2 single points on 4 structures in our DFT code, with a search for lower electronic states (106 atoms): 184 s on 16 vCPUs (AMD EPYC).", "RPBE single points on 4 structures in our DFT code, with a search for lower electronic states (106 atoms): 125 s on 16 vCPUs (AMD EPYC).", "HSE06-D3(BJ) single points on 4 structures in our DFT code, with a search for lower electronic states (106 atoms): 80 s on one H200.", "ωB97M-V single points on 4 structures in our DFT code, with a search for lower electronic states (106 atoms): 114 s on one H200.", "r²SCAN+rVV10 force constants by finite differences in our DFT code, 5 runs (101 to 106 atoms): 307 to 792 s each on 16 vCPUs (AMD EPYC).", "r²SCAN+rVV10 force constants by finite differences in our DFT code, 2 runs (2 to 5 atoms): 29 to 82 s each on 8 vCPUs (AMD EPYC)."]}